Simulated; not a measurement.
{"formula": "RuSe2Br6", "space_group": "C2/m", "property": "band gap", "method": {"name": "HSE06, without phonons or spin–orbit coupling, but for the values that name the coupling", "program": "dft", "known_error": "In our tests on 13 compounds of Ru, Rh or Os without moments, to which it gave under 2.3 eV, HSE06's gap was always wider than the measured one, by 0.35 eV on average."}, "notes": ["Coordinates of k are in the reciprocal axes of the conventional cell."], "structure": {"cell": {"a": 10.282, "b": 12.911, "c": 3.863, "beta": 95.01}, "sites": [["Ru", "2a", 0, 0, 0], ["Se", "4i", 0.2306, 0, 0.9485], ["Br", "4h", 0, 0.1307, 0.5], ["Br", "8j", 0.1644, 0.3588, 0.755]], "relaxed_in": "r²SCAN+rVV10", "starting_structure": "a calculated one from the Alexandria database"}, "values": {"band_gap_eV": 1.93, "gap_type": "indirect", "valence_top_at": "zone-boundary point k = (0, 1, 0.5)", "conduction_bottom_at": "zone-boundary point k = (0, 0, 0.5)", "least_direct_gap_eV": 2.28, "least_direct_gap_at": "zone-boundary point k = (0, 0, 0.5)", "band_gap_with_spin_orbit_eV": 1.92}, "ground_state": {"method": "r²SCAN+rVV10", "program": "dft", "energy_above_hull_meV_per_atom": 47, "band_gap_eV": 1.12, "magnetic_order": "none"}, "notes_on_the_results": {"notes": ["The gap with spin–orbit coupling is HSE06's, less the 0.01 eV that the coupling takes from the gap in r²SCAN on this structure.", "The remaining notes are on the crystal's structure and ground state.", "The crystal's relaxation began in space group P-1 with 9 atoms in the primitive cell, and ended within 0.03 Å of the higher symmetry of space group C2/m."]}, "run_times": {"this_property": ["HSE06 single point with band energies (9 atoms, 63 k-points, bands at 10 k-points): 29 s on 16 vCPUs (Intel Xeon).", "r²SCAN single point (9 atoms, 48 k-points): 13 s on 4 vCPUs (Intel Xeon).", "r²SCAN single point (9 atoms, 160 k-points): 11 s on 16 vCPUs (Intel Xeon).", "r²SCAN single point with band energies (9 atoms, 48 k-points, bands at 142 k-points): 10 s on 16 vCPUs (Intel Xeon).", "r²SCAN single point with band energies, 2 runs (9 atoms, 48 k-points): 20 s (bands at 66 k-points) and 22 s (bands at 45 k-points) on 4 vCPUs (Intel Xeon).", "r²SCAN+SOC single point with band energies (9 atoms, 48 k-points, with a search for the band edges over many further k-points): 12 s on 16 vCPUs (Intel Xeon).", "Together these used 20 vCPU-minutes.", "Of these, the runs added for a study of the band edges with spin–orbit coupling (methods run: r²SCAN, r²SCAN+SOC) used 12 vCPU-minutes.", "A calculation may also rest on runs that weren't added for it."]}}